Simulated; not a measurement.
{"formula": "Y2SnTe4", "space_group": "C2/m", "property": "electronic permittivity and Born charges", "method": {"name": "HSE06 perturbation theory, with the ions held, on the structure from r²SCAN+rVV10", "program": "dft", "known_error": "In our tests of HSE06 on 19 crystals without moments, the electronic permittivity was typically 2% from the measured one, and at worst 35% too low."}, "notes": ["The indices and the reflectance, at normal incidence, hold well below the gap and above the vibrations, and the polarisability is by Clausius and Mossotti's relation. A single permittivity is a mean over directions, and the single index and the reflectance follow from the mean electronic permittivity. The principal indices are listed lowest first, and the birefringence is their spread.", "Tensors have x along a and y in the plane of a and b, and a Born tensor is that of the atom at its site's listed position, with a row for each direction of the field. An element's sites are numbered in the structure's order.", "The structure's stability wasn't tested in HSE06.", "The values leave out spin–orbit coupling.", "The remaining notes are on the crystal's structure and ground state.", "Without spin–orbit coupling, a narrow gap in r²SCAN+rVV10 of a compound of Sb, Te, Hg or Tl can be too wide as well as too narrow."], "caution": "Some of these results are doubtful; see the notes after them.", "structure": {"cell": {"a": 16.38, "b": 4.383, "c": 7.599, "beta": 115.83}, "sites": [["Y", "4i", 0.2619, 0, 0.2768], ["Sn", "2a", 0, 0, 0], ["Te", "4i", 0.1236, 0, 0.4558], ["Te", "4i", 0.3628, 0, 0.0177]], "relaxed_in": "r²SCAN+rVV10", "starting_structure": "a calculated one from the Alexandria database"}, "values": {"electronic_permittivity": 10.3, "refractive_index": 3.2, "principal_refractive_indices": [3.023, 3.245, 3.332], "birefringence": 0.309, "reflectance_below_the_gap": 0.275, "electronic_polarisability_Å3_per_formula_unit": 44.3, "electronic_permittivity_tensor": [[10.3, 0, 0.96], [0, 10.5, 0], [0.96, 0, 9.91]], "born_charges_e": [{"site": "Y", "mean": 3.9, "tensor": [[3.4, 0, -0.27], [0, 4.2, 0], [-0.02, 0, 4.09]]}, {"site": "Sn", "mean": 4.57, "tensor": [[5.1, 0, 1.66], [0, 4.59, 0], [1.59, 0, 4.03]]}, {"site": "Te1", "mean": -2.68, "tensor": [[-1.68, 0, -0.63], [0, -2.44, 0], [-0.73, 0, -3.92]]}, {"site": "Te2", "mean": -3.5, "tensor": [[-4.27, 0, 0.08], [0, -4.05, 0], [-0.05, 0, -2.19]]}]}, "ground_state": {"method": "r²SCAN+rVV10", "program": "dft", "energy_above_hull_meV_per_atom": 55, "magnetic_order": "none"}, "notes_on_the_results": {"notes": ["Where the gap without exact exchange is narrow or closed, as it is here, HSE06's electronic permittivity can be far off."]}, "run_times": {"this_property": ["HSE06 single point (7 atoms, 36 k-points): 18 s on 16 vCPUs (Intel Xeon).", "HSE06 DFPT permittivity and Born charges with their ground state (7 atoms, 36 k-points, 360-point k-mesh for the field's response in a reduced basis, 1,024-point k-mesh for the sum of the electric susceptibility, 12-point k-mesh for the exact exchange in that response): 26 min on 32 vCPUs (Intel Xeon).", "Together these used 14 vCPU-hours."]}}